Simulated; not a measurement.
{"formula": "Dy2MoO6", "space_group": "C2/c", "property": "relaxed structure and formation energy", "method": {"name": "r²SCAN", "program": "our DFT code", "known_error": "On compounds of trivalent lanthanides with 4f in the core in our tests, it missed measured volumes by 1.5% and five formation enthalpies by 0.1 eV per atom on average. Its competing phases and elements may have used one too. Put on one zero, their energies agreed within 0.13 meV per atom in nine of ten, but about one magnetic run in fifty ended in another state."}, "notes": ["A learned potential took the relaxation's first steps, and DFT finished it. No distortion of lower symmetry was looked for, except any that an order of spins or orbitals brings, so the crystal may be unstable against one.", "The hull is built from a list of measured and predicted phases of these elements, in the same method. Most of those were relaxed by a learned potential and then loosely by DFT, which in a few left the potential's cell as it was.", "A label such as Dy1 counts that element's sites, in the structure's order.", "The formation energy is relative to hcp Dy (taken without spin, though weak 5d moments would lower that metal by about 20 meV per atom in r²SCAN with 4f frozen), bcc Mo and O₂ molecules.", "Dy is calculated as trivalent, with its 4f electrons held in the core, so their moment and levels are left out. Its PAW file is pslibrary's, regenerated with an added f projector that was set by agreement with VASP.", "Holding 4f in the core leaves false steps in formation energy from one lanthanide to the next. In our tests against measurement, and relative to La₂O₃, the sesquioxides in plain r²SCAN are bound too weakly by 0.4 eV for each Pr, 0.25 for Nd and 0.1 for Sm, and too strongly by up to 0.1 for Tb to Er and 0.2 for Tm. Gd's and Lu's, with 4f in the valence, are 0.15 and 0.2 too weak on that scale. The steps are smaller in alloys. The energy above the hull mostly cancels these steps. A frozen 4f shell overstates the lanthanides' contraction. In our r²SCAN tests against measured cells, insulators' volumes were typically 2% too large with Pr or Nd and 1 to 2% too small with Dy to Tm, against 0.5% too large with Y, La or Lu.", "The gap in r²SCAN is usually too narrow, but the 4f levels that are left out, above all Pr's and Tb's, can really lie inside a wide gap, and make the real one narrower still."], "structure": {"cell": {"a": 16.34, "b": 11.014, "c": 5.34, "beta": 108.3}, "sites": [["Dy", "4e", 0, 0.1078, 0.25], ["Dy", "4e", 0, 0.6355, 0.25], ["Dy", "8f", 0.168, 0.1165, 0.8791], ["Mo", "8f", 0.1545, 0.3591, 0.4383], ["O", "8f", 0.0725, 0.2357, 0.5832], ["O", "8f", 0.08, 0.4684, 0.4855], ["O", "8f", 0.0916, 0.0182, 0.0792], ["O", "8f", 0.1057, 0.2796, 0.1313], ["O", "8f", 0.2283, 0.2965, 0.7404], ["O", "8f", 0.2356, 0.4478, 0.3617]], "relaxed_in": "r²SCAN", "before_relaxation": {"source": "a measured one from the Crystallography Open Database", "space_group": "C2/c", "cell": {"a": 16.416, "b": 11.075, "c": 5.373, "beta": 108.38}, "sites": [["Dy", "4e", 0, 0.109, 0.25], ["Dy", "4e", 0, 0.6356, 0.25], ["Dy", "8f", 0.1682, 0.1174, 0.8818], ["Mo", "8f", 0.154, 0.3592, 0.442], ["O", "8f", 0.0725, 0.2369, 0.586], ["O", "8f", 0.0791, 0.4657, 0.486], ["O", "8f", 0.0919, 0.018, 0.078], ["O", "8f", 0.106, 0.2777, 0.135], ["O", "8f", 0.2276, 0.2989, 0.738], ["O", "8f", 0.2353, 0.4473, 0.367]]}}, "values": {"formation_energy_eV_per_atom": -3.238, "energy_above_hull_meV_per_atom": 0, "band_gap_eV": 2.32, "gap_is_direct": true, "least_direct_gap_eV": 2.32, "density_g_per_cm3": 7.53, "volume_Å3_per_atom": 12.67, "magnetic_order_without_4f_moments": "none", "dimensions_of_bonding": 3, "is_polar": false, "nearest_neighbours_Å": {"Mo–O": 1.79, "Dy–O": 2.17}, "neighbours": {"Dy1": "8 O (6 at 2.21 to 2.37 and 2 at 2.77 Å) [distorted DyO₈ cube]", "Dy2 and Dy3": "8 O at 2.17 to 2.63 Å", "Mo": "5 O (4 at 1.79 to 1.82 and 1 at 2.21 Å) [distorted MoO₅ trigonal bipyramid; 2 more O at 2.94 to 3.02 Å]", "O1": "3 Dy (1 at 2.21, 1 at 2.26 and 1 at 2.29 Å) and 1 Mo at 2.21 Å", "O2, O5 and O6": "1 Mo at 1.79 to 1.82 Å and 2 Dy at 2.38 to 2.55 Å", "O3": "4 Dy at 2.17 to 2.37 Å", "O4": "1 Mo at 1.81 Å and 3 Dy (1 at 2.41, 1 at 2.63 and 1 at 2.77 Å)"}, "shortest_distances_of_other_pairs_Å": {"Dy–Mo": 3.43, "Dy–Dy": 3.57, "Mo–Mo": 3.83}, "lowest_mixture_of_other_formulas": [{"formula": "Dy6MoO12", "space_group": "R-3", "share_of_atoms": 0.528, "formation_energy_eV_per_atom": -3.594, "structure_is_from": "Alexandria"}, {"formula": "Dy2Mo3O12", "space_group": "C2/c", "share_of_atoms": 0.472, "formation_energy_eV_per_atom": -2.746, "structure_is_from": "the Materials Project"}], "energy_above_that_mixture_meV_per_atom": -45}, "measured": ["Measured at an unlisted temperature: a = 16.416 Å, b = 11.075 Å, c = 5.373 Å and β = 108.38° (Alonso et al., Journal of Solid State Chemistry 177, 2470, 2004; COD 1533428). The relaxed volume is 1.6% smaller. In the measured cell, the relaxed fractional coordinates put every atom within 0.04 Å of its measured place.", "Measured: volume 12.88 Å³/atom (diffraction)."], "notes_on_the_results": {"notes": ["Through its 8 O, Dy1 shares edges with 10 Dy and 2 Mo. Through its 8 O, Dy2 shares edges with 6 Dy and 2 Mo, and corners with 4 Mo. Through its 8 O, Dy3 shares edges with 7 Dy and 1 Mo, and corners with 4 Mo. Through its 5 O, Mo shares edges with 3 Dy, and corners with 6 Dy.", "Learned potentials relaxed some other structures of this formula and put them higher, and DFT didn't calculate them, so one may still be lower. The nearest is in space group I4_1/acd, and is estimated to lie about 15 meV per atom higher.", "The relaxed crystal is itself among the listed phases, one from the Materials Project, and the Materials Project or the COD lists a sample in its space group.", "No moments survive from a start with parallel spins.", "The band gap is direct, at the zone-boundary point k = (1, 0, 0). The valence bands are as high at Γ, to within 0.01 eV. Here k is in the reciprocal axes of the conventional cell."]}, "run_times": {"relaxation_and_ground_state": ["The learned potential PET-OMat, first guess at the structure, which DFT may not use (36 atoms): 17 s on 4 vCPUs (AMD EPYC).", "Our DFT code, r²SCAN single point, 2 runs (36 atoms): 11 s (24 k-points, spin-polarised) and 17 s (105 k-points) on 16 vCPUs (AMD EPYC).", "Our DFT code, r²SCAN relaxation (36 atoms, 24 k-points, 7 steps): 20 s on 16 vCPUs (AMD EPYC).", "Our DFT code, r²SCAN single point with band energies, 3 runs (36 atoms, 24 k-points): from 9 s (bands at 9 k-points) to 27 s (bands at 76 k-points) on 16 vCPUs (AMD EPYC), summing to 54 s.", "Together these used 28 vCPU-minutes."]}}